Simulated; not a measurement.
{"formula": "YMg4Pd2", "space_group": "P4_2/mnm", "property": "relaxed structure and formation energy", "method": {"name": "r²SCAN", "program": "dft", "known_error": "On alloys and other crystals with few anions or none in our tests, it missed measured formation enthalpies by 0.05 eV per atom and volumes by 1.5% on average. Its competing phases and elements may have used any of our builds. Put on one zero, their energies agreed within 0.13 meV per atom in nine of ten, but about one magnetic run in fifty ended in another state."}, "notes": ["A learned potential took the relaxation's first steps, and DFT finished it. No distortion of lower symmetry was looked for, except any that an order of spins or orbitals brings, so the crystal may be unstable against one.", "The hull is built from a list of measured and predicted phases of these elements, in the same method. Most of those were relaxed by a learned potential and then loosely by DFT, which in a few left the potential's cell as it was.", "In our tests the cohesive energies of 22 transition metals missed by 0.4 eV per atom on average, and a compound carries its elements' errors in proportion.", "The states at the Fermi level are averaged over about 0.1 eV.", "The formation energy is relative to hcp Y (ferromagnetic in r²SCAN, unlike the real metal; the moments lower that metal by about 40 meV per Y atom), hcp Mg and fcc Pd (ferromagnetic in r²SCAN, unlike the real metal; the moments lower that metal by about 10 meV per Pd atom).", "Our list of phases has no other structure of this formula, so none was compared."], "structure": {"cell": {"a": 7.992, "c": 4.473}, "sites": [["Y", "2a", 0, 0, 0], ["Mg", "8i", 0.1654, 0.5852, 0], ["Pd", "4f", 0.2641, 0.2641, 0]], "relaxed_in": "r²SCAN", "before_relaxation": {"source": "a guess, made by putting other elements into a known structure and scaling its cell", "space_group": "P4_2/mnm", "cell": {"a": 8.051, "c": 4.497}, "sites": [["Y", "2a", 0, 0, 0], ["Mg", "8i", 0.1633, 0.586, 0], ["Pd", "4f", 0.264, 0.264, 0]]}}, "values": {"formation_energy_eV_per_atom": -0.487, "energy_above_hull_meV_per_atom": 46, "cohesive_energy_eV_per_atom": 3.23, "band_gap_eV": 0.0, "states_at_fermi_level_per_eV_per_atom": 0.5, "unenhanced_sommerfeld_coefficient_mJ_per_K2_per_mol_of_atoms": 1.17, "density_g_per_cm3": 4.64, "volume_Å3_per_atom": 20.41, "magnetic_order": "none", "dimensions_of_bonding": 3, "is_polar": false, "nearest_neighbours_Å": {"Mg–Pd": 2.68, "Y–Pd": 2.98}, "neighbours": {"Y": "6 Pd (2 at 2.98 and 4 at 3.48 Å, the nearest two 180° apart) and 12 Mg (8 at 3.55 and 4 at 3.57 Å)", "Mg": "3 Pd (1 at 2.68 and 2 at 2.71 Å), 6 Mg (1 at 2.82, 1 at 2.97 and 4 at 3.07 Å) and 3 Y (2 at 3.55 and 1 at 3.57 Å)", "Pd": "6 Mg (2 at 2.68 and 4 at 2.71 Å) and 3 Y (1 at 2.98 and 2 at 3.48 Å)"}, "lowest_mixture_of_other_formulas": [{"formula": "YMgPd", "space_group": "P-62m", "share_of_atoms": 0.429, "formation_energy_eV_per_atom": -0.688, "structure_is_from": "the Materials Project"}, {"formula": "Mg5Pd2", "space_group": "P6_3/mmc", "share_of_atoms": 0.294, "formation_energy_eV_per_atom": -0.468, "structure_is_from": "the Materials Project"}, {"formula": "Mg26Pd7", "space_group": "Fm-3", "share_of_atoms": 0.277, "formation_energy_eV_per_atom": -0.366, "structure_is_by_analogy": true}], "energy_above_that_mixture_meV_per_atom": 46}, "notes_on_the_results": {"notes": ["No lower state came from starting with parallel spins."]}, "run_times": {"relaxation_and_ground_state": ["The learned potential PET-MAD, first guess at the structure, which DFT may not use (14 atoms): 15 s on 4 vCPUs (Intel Xeon).", "r²SCAN single point, 5 runs (14 atoms): from 15 s (128 k-points, light settings) to 36 s (128 k-points, spin-polarised, light settings) on 4 vCPUs (Intel Xeon), summing to 2.1 min.", "r²SCAN relaxation (14 atoms, 160 k-points, 8 steps): 44 s on 16 vCPUs (Intel Xeon).", "r²SCAN single point with band energies (14 atoms, 160 k-points, bands at 90 k-points): 16 s on 16 vCPUs (Intel Xeon).", "Together these used 25 vCPU-minutes."]}}